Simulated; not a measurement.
{"formula": "MoO3", "space_group": "Cmcm", "property": "band gap", "method": {"name": "HSE06, without phonons or spin–orbit coupling, but for the values that name the coupling", "program": "dft", "known_error": "In our tests on 25 oxides of early transition metals to which it gave 2 to 4 eV, HSE06 missed the measured gap, mostly an edge of absorption, by 0.4 eV on average, and was usually too wide."}, "notes": ["Coordinates of k are in the reciprocal axes of the conventional cell.", "The remaining notes are on the crystal's structure and ground state.", "A crystal with this formula and space group has been made, but this one began from another, predicted structure, and needn't have the same arrangement of atoms."], "caution": "The crystal's structure or ground state is in some doubt; see the notes after the results.", "structure": {"cell": {"a": 5.577, "b": 5.627, "c": 7.285}, "sites": [["Mo", "4c", 0, 0.0843, 0.25], ["O", "4a", 0, 0, 0], ["O", "8g", 0.2414, 0.2761, 0.25]], "relaxed_in": "r²SCAN", "starting_structure": "a guess, made by putting other elements into another crystal's structure, and relaxing or resizing it with learned potentials"}, "values": {"band_gap_eV": 2.76, "gap_type": "indirect", "valence_top_at": "zone-boundary point k = (0, 1, 0)", "conduction_bottom_at": "Γ", "least_direct_gap_eV": 2.83, "least_direct_gap_at": "zone-boundary point k = (0.5, 0.5, 0)", "band_gap_with_spin_orbit_eV": 2.74}, "measured": ["Measured on MoO3 (orthorhombic alpha-MoO3, Pnma): band gap 3.2 eV.", "Measured on MoO3 (Pnma): band gap 2.8 eV (powder, diffuse reflectance).", "Measured on MoO3 (Pnma): optical gap 3.05 eV (approximate).", "Measured on MoO3 (orthorhombic alpha-MoO3, Pnma): smallest direct gap 3.2 eV (nanostructure, diffuse reflectance spectroscopy)."], "ground_state": {"method": "r²SCAN", "program": "dft", "energy_above_hull_meV_per_atom": 5, "band_gap_eV": 1.87, "magnetic_order": "none"}, "notes_on_the_results": {"notes": ["The gap with spin–orbit coupling is HSE06's, less the 0.02 eV that the coupling takes from the gap in r²SCAN on this structure.", "The remaining notes are on the crystal's structure and ground state.", "The crystal lies 5 meV per atom above another structure of this formula, one built by analogy with a form of WO₃, in space group P-1."]}, "run_times": {"this_property": ["HSE06 single point with band energies (8 atoms, 72 k-points, bands at 3 k-points): 9 s on 16 vCPUs (AMD EPYC).", "r²SCAN+SOC single point with band energies (8 atoms, 72 k-points, with a search for the band edges over many further k-points): 8 s on 16 vCPUs (AMD EPYC).", "Together these used 4.5 vCPU-minutes.", "Of these, the runs added for a study of the band edges with spin–orbit coupling (methods run: r²SCAN+SOC) used 2.1 vCPU-minutes.", "A calculation may also rest on runs that weren't added for it."]}}